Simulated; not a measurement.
{"fragment": "WO3", "formula": "WO3", "face": "W(110)", "about": "Part of a network of reactions for the thermal atomic layer deposition of W on itself. The slab was cut from the crystal at rev-vdW-DF2's lattice (a = 3.172 Å), and is 6.7 Å thick, with its lowest 50% of atoms held. In rev-vdW-DF2's tests of this slab with Cl, CO and an adatom, a finer k-mesh than the energies' moved an energy of adsorption by up to 0.04 eV (2.1%), a wider cell (where the site was the same) by 0.010 eV (0.5%), and more held layers by 0.02 eV (0.8%), where the percentages are of those energies' mean size.", "method": "Plane-wave PAW DFT. rev-vdW-DF2 made the structures and vibrations, from starts that learned potentials proposed, and r²SCAN+rVV10, optB88-vdW and RPBE are single points on those structures. optB88-vdW is close kin to rev-vdW-DF2, so their agreement shows little, and RPBE has no dispersion, so it binds large fragments too weakly. A star marks what is adsorbed. Each fragment is alone in its cell on a clean face, where a film that grows is crowded and rough. Energies are electronic, with no zero-point energy unless they say so. The slab is W64, with its lowest 32 atoms held, in a cell of 1.14 nm² by 22.5 Å, with a dipole correction. Its k-mesh is 3×3 for structures and 3×3 for energies, which are extrapolated from a Gaussian smearing of 0.2 eV. Each energy had a search for lower electronic states. rev-vdW-DF2's also tested for a magnet, and the other methods have spin only where it found one. Free molecules and solids were relaxed in rev-vdW-DF2 too, in cells and meshes of their own, and each method has one cutoff for them and the slab. Atoms count as bonded within 1.22 times the sum of their covalent radii plus 0.1 Å, and hollows of different stacking aren't told apart. Wavenumbers are with the slab held still, so by the reduced mass the stretch of a bond to one of its atoms is too low, by up to about half where that atom is much the lighter.", "search": "The learned potential PET-MAD relaxed 112 starts, which were made by docking it at random sites. It then tried 64 changes to the lowest. Another learned potential relaxed 144 more starts. DFT relaxed 5 of the proposed structures.", "known_errors": ["Against 9 binding energies of H, O and small molecules on Ru, Rh and Ir, derived from measurements, the mean absolute error was 0.33 eV (29% of the mean size) in rev-vdW-DF2, 0.49 (43%) in r²SCAN+rVV10, 0.33 (29%) in optB88-vdW and 0.29 (25%) in RPBE. In rev-vdW-DF2, all of them were too strong. RPBE's error is mostly that of NH₃ and two alkanes, which it binds too weakly or not at all. In rev-vdW-DF2, 7 differences between them of over 0.2 eV (0.61 on average) were 25% off, and 100% had the right sign. So rev-vdW-DF2 missed our pass mark (0.2 eV and 25%, with differences under 50% off and 85% right in sign). Trends between faces are barely tested. No measured case had a halogen, a precursor or a large ligand, or was on Mo or a compound.", "In all 26 whole reactions that were checked against tabulated enthalpies (of metal halides, carbonyls and RuO₄), all four methods put the way from the gaseous precursor to the film too far uphill, by a mean 1.6 to 1.9 eV a molecule (47% to 57% of the mean size). Their spread doesn't show this error, and how it's shared among the steps is unknown.", "A random 75 early fragments were searched again, about three times as hard and from another seed. In rev-vdW-DF2 that found a state over 0.1 eV lower (3% of a mean formation energy) in 6 of them, by at most 0.8 eV. The larger ones among them had had about 50 to 65 starts on PET-MAD, where later ones have 112."], "first_starts_that_became_something_else_on_PET-MAD": {"WO2* + O*": 3}, "adsorption_energy_eV": {"reaction": "WO3(g) → WO3*", "rev-vdW-DF2": -6.03, "r²SCAN+rVV10": -6.67, "optB88-vdW": -6.02, "RPBE": -4.85, "range": "1.82 eV, 31% of their mean size (0.65 eV without RPBE)", "signs": "agree"}, "formation_energy_eV": {"reaction": "W(solid) + 3 H2O(g) → WO3* + 3 H2(g)", "rev-vdW-DF2": -2.92, "r²SCAN+rVV10": -3.0, "optB88-vdW": -3.27, "RPBE": -2.18, "range": "1.09 eV, 38% of their mean size (0.35 eV without RPBE)", "signs": "agree"}, "desorption": {"about": "Whole, by detailed balance with an ideal gas, assuming that every collision sticks with no barrier, on 15 sites a nm². It may react sooner. The adsorbate's atoms vibrate harmonically on a rigid slab, with imaginary modes and those under 50 cm⁻¹ raised to that, which understates the entropy of what is loosely bound.", "°C": [200, 300, 400], "rev-vdW-DF2_zero_point_change_on_adsorbing_eV": 0.02, "free_energy_of_adsorption_at_10_Pa_eV": {"rev-vdW-DF2": [-4.67, -4.4, -4.13], "r²SCAN+rVV10": [-5.32, -5.05, -4.78], "optB88-vdW": [-4.66, -4.39, -4.12], "RPBE": [-3.49, -3.22, -2.95]}, "log10_rate_constant_per_s": {"rev-vdW-DF2": [-46.1, -35.0, -27.3], "r²SCAN+rVV10": [-52.9, -40.7, -32.1], "optB88-vdW": [-46.0, -34.9, -27.2], "RPBE": [-33.4, -24.6, -18.4], "range": [19.5, 16.1, 13.7], "range_without_RPBE": [6.9, 5.8, 4.9]}}, "in_rev-vdW-DF2": {"bonded": "W to 4 W; O to 1 W; O to 2 W", "bonds_to_the_slab_Å": {"W1–W(s)": [2.58, 2.97, 3.06, 3.16], "O2–W(s)": [1.97], "O4–W(s)": [2.15, 2.22]}, "own_bonds_Å": {"W1–O2": 1.88, "W1–O3": 1.72, "W1–O4": 1.93}, "bader_charge_e": -1.21, "bader_charges_e": {"W1": 1.83, "O2": -1.04, "O3": -0.87, "O4": -1.13}, "work_function_eV": {"clean": 5.02, "with_it": 5.49}, "d_band_centre_of_the_bonded_atoms_when_clean_eV": 0.0, "largest_move_of_a_slab_atom_Å": 0.26, "wavenumbers_cm-1": "73 84 124 146 188 215 255 372 467 578 638 949", "poses_and_their_eV_above_it_on_the_structures_mesh": [["W to 4 W; O to 1 W; O to 2 W", 0.0], ["W to 4 W; O to 3 W (×2); O to 1 W", 0.11], ["W to 3 W; O to 1 W (×2)", 0.2], ["W to 3 W; O to 1 W (×3)", 0.26]], "structure_Å": "W1 0.00 0.00 2.21; O2 1.21 -1.44 2.19; O3 0.25 1.15 3.47; O4 -1.82 -0.42 1.74; W(s) -1.28 -1.68 -0.01; W(s) -2.17 0.94 0.12; W(s) 1.52 -1.63 0.26; W(s) 0.65 1.05 -0.05"}, "run_times": ["a search for a fragment's poses with the learned potential PET-MAD (68 atoms): 512 s on 16 vCPUs (Intel Xeon).", "relaxations with a learned potential, and not DFT (68 atoms): 12 s on one shared H100.", "rev-vdW-DF2 relaxation of a slab, 6 runs (64 to 68 atoms): 78 to 433 s each on 16 vCPUs (AMD EPYC, Intel Xeon).", "rev-vdW-DF2 single point on a slab, with a search for lower electronic states, 3 runs (64 to 68 atoms): 35 to 337 s each on 16 vCPUs (AMD EPYC).", "r²SCAN+rVV10 single point on a slab, with a search for lower electronic states, 2 runs (64 to 68 atoms): 142 to 196 s each on 16 vCPUs (AMD EPYC, Intel Xeon).", "optB88-vdW single point on a slab, with a search for lower electronic states, 2 runs (64 to 68 atoms): 75 to 103 s each on 16 vCPUs (AMD EPYC, Intel Xeon).", "RPBE single point on a slab, with a search for lower electronic states, 2 runs (64 to 68 atoms): 36 to 45 s each on 16 vCPUs (AMD EPYC).", "rev-vdW-DF2 force constants of an adsorbate by finite differences in the DFT code (68 atoms): 649 s on 16 vCPUs (AMD EPYC)."]}